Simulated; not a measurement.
{"material": "amorphous Hf₆₀Al₁₉Zr₁₆Ti₅ oxide", "nominal_atomic_percent": {"Al": 6.54, "Hf": 20.65, "O": 65.58, "Ti": 1.72, "Zr": 5.51}, "how_its_cells_were_made": "The learned potential PET-MAD-S 1.6 cooled 6 melts of about 99 atoms (starting temperature 3900 to 4400 K) at 85 to 290 K/ps, with its pressure corrected to DFT's, to 45% of their starting temperature, and then to 300 K in a few ps. VASP, in r²SCAN+rVV10 without spin, then relaxed each glass's atoms and volume at 0 K. Springs kept the hot anions from pairing. So fast a quench leaves more disorder than a real glass has, and the composition may really crystallise or unmix.", "cell": "Number 6 of 6. One cell's values scatter about the glass's.", "atoms_in_the_cell": {"Al": 6, "Hf": 20, "O": 65, "Ti": 2, "Zr": 6}, "structure": {"method": "A learned potential's quench, last relaxed in r²SCAN+rVV10 by our DFT code.", "cubic_cell_side_angstrom": 10.695, "positions_angstrom": {"Al": [[10.67, 5.65, 5.17], [6.12, 6.76, 2.18], [4.06, 4.26, 5.65], [4.35, 4.67, 3.17], [5.17, 8.9, 4.56], [5.04, 9.39, 7.47]], "Hf": [[9.2, 5.93, 2.05], [1.97, 10.51, 3.67], [5.18, 2.22, 7.93], [7.14, 9.33, 1.73], [2.25, 0.44, 0.4], [4.51, 3.96, 0.34], [7.59, 0.43, 9.71], [6.98, 0.65, 4.88], [7.26, 3.58, 3.33], [10.45, 2.05, 4.53], [5.03, 1.39, 1.89], [9.81, 8.88, 4.53], [1.63, 3.77, 2.79], [2.48, 8.18, 5.41], [1.73, 6.12, 7.67], [9.4, 6.04, 8.72], [10.25, 9.27, 1.09], [0.43, 9.1, 8.27], [1.31, 6.13, 0.26], [8.04, 9.16, 7.07]], "O": [[4.21, 0.37, 7.59], [7.74, 7.38, 1.58], [3.91, 1.88, 0.16], [8.49, 9.76, 0.22], [3.18, 6.27, 9.38], [8.38, 4.25, 8.49], [3.54, 5.37, 6.92], [5.46, 8.19, 1.2], [8.56, 10.37, 5.46], [3.3, 0.51, 2.23], [5.94, 4.02, 7.31], [6.0, 5.0, 9.98], [6.52, 2.19, 9.43], [8.62, 3.85, 1.86], [3.96, 2.64, 6.29], [2.96, 4.68, 4.22], [0.42, 7.16, 9.2], [2.24, 10.14, 5.73], [10.44, 7.35, 1.07], [7.28, 5.6, 3.05], [1.16, 1.94, 10.16], [10.15, 8.73, 6.59], [6.13, 9.78, 5.96], [0.5, 5.14, 1.89], [1.56, 2.72, 7.77], [1.53, 6.39, 5.63], [5.03, 7.92, 8.64], [2.03, 8.12, 7.51], [8.05, 4.65, 5.19], [6.27, 6.41, 6.62], [0.52, 2.22, 2.63], [1.06, 10.31, 1.84], [3.91, 3.6, 9.01], [8.98, 2.01, 9.97], [9.17, 10.56, 8.33], [3.83, 3.22, 2.33], [4.82, 5.59, 1.78], [10.68, 0.11, 4.32], [8.05, 7.84, 5.38], [3.33, 9.82, 10.16], [10.35, 5.6, 6.96], [2.45, 4.31, 0.54], [6.14, 10.07, 3.4], [1.04, 8.59, 3.98], [8.99, 5.42, 10.63], [2.52, 7.44, 0.96], [0.29, 4.07, 4.44], [9.82, 6.63, 3.94], [5.8, 7.37, 3.87], [1.9, 1.76, 4.75], [3.55, 9.1, 3.85], [4.34, 8.3, 6.13], [0.52, 9.94, 10.14], [9.74, 2.35, 6.71], [8.95, 9.43, 2.74], [6.75, 1.72, 6.6], [6.6, 10.0, 8.39], [6.23, 3.17, 1.29], [8.4, 2.18, 4.31], [8.39, 7.62, 8.35], [0.89, 4.79, 9.21], [5.48, 4.49, 4.5], [5.97, 1.97, 3.6], [1.09, 0.26, 7.84], [6.36, 0.3, 0.76]], "Ti": [[7.04, 6.38, 5.03], [2.06, 3.37, 9.45]], "Zr": [[7.91, 3.44, 6.73], [7.81, 3.71, 10.53], [4.01, 8.03, 10.48], [5.1, 5.81, 8.23], [2.5, 1.2, 6.61], [10.43, 1.6, 8.48]]}}, "density": {"method": "The volume that VASP's r²SCAN+rVV10 gave after the learned potential's quench.", "known_error": "It was 4% from the measured density (root mean square) in 45 oxide glasses and dense films.", "g_per_cm3": 7.35}, "thermal_conductivity": {"method": "Calculated by the harmonic theory of Allen and Feldman, in r²SCAN+rVV10 without spin, by our plane-wave PAW DFT code. That relaxed the cell's atoms again at its volume, to 0.003 eV/Å, and found its force constants by perturbation theory, at 500 eV and Γ. They were interpolated to 4×4×4 wavevectors, with the long-ranged forces of the Born charges. A mode's diffusivity sums its couplings to the others by the heat flux, and we gave that sum's delta function a Gaussian's standard deviation of 1.2 meV, which is four spacings of the lower half of the modes. The modes have Bose–Einstein statistics, and the structure is frozen at every temperature. Anharmonicity, the long free paths of sound waves, any electrons' heat and a film's interfaces are left out.", "known_error": "It usually reads low, and it failed its check on films. For about 55 bulk oxide glasses at room temperature, it gave a median 0.8 of the measured value, and 0.65 to 1.1 for eight in ten. About a quarter of those were measured as diffusivities, which we multiplied by our own heat capacities. For 19 oxide and nitride films the median was 0.8 too, but that range was 0.5 to 1.6, and it predicted the changes between one laboratory's films no better than assuming none. In–Zn and In–Ga–Zn oxides read 0.45 to 0.75, and no oxide of Hf or Zr could be checked. Other temperatures are nearly unchecked, and the cold values can be much lower still, as Si₃N₄'s was at 100 K.", "at_300_k_w_per_m_k": 0.855, "along_x_y_and_z_at_300_k_w_per_m_k": [0.868, 0.858, 0.839], "by_temperature_w_per_m_k": {"100 K": 0.389, "150 K": 0.556, "200 K": 0.686, "250 K": 0.783, "300 K": 0.855, "400 K": 0.947, "500 K": 1.0, "600 K": 1.03}}, "dielectric_response": {"method": "Perturbation theory in r²SCAN+rVV10 by our DFT code, on a shifted 2×2×2 mesh, with the ions' part from the harmonic modes at Γ. One soft mode can dominate that part in a cell.", "known_error": "These weren't themselves checked against measurements. In 356 oxide cells both constants were a median 2% above those of a method in VASP, whose static constant erred by about 25% against measured oxides. That one was 1.6 to 1.8 times too high for five of nine films with much La or Zr, and only 0.4 to 0.6 of the four highest measured constants, those of Nb₂O₅, SrTa₂O₆, LaLuO₃ and a bismuth borate.", "electronic_dielectric_constant": 4.17, "static_dielectric_constant": 16.4, "mean_born_charges_e": {"Al": 3.0, "Hf": 4.9, "O": -2.38, "Ti": 4.61, "Zr": 4.98}}, "notes_on_the_results": {"remarks": ["1 of the 6 melts showed Bragg peaks at first, and ended amorphous only when cooled again, faster."]}, "run_times": ["r²SCAN+rVV10 relaxation, perturbation theory with a field and Allen–Feldman sums in our DFT code (99 atoms): 684 s on 16 vCPUs (AMD EPYC)."]}